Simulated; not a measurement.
{"formula": "LiHP2O6", "space_group": "C2/c", "property": "refractive index and optical absorption", "method": {"name": "r²SCAN by independent particles, moved to HSE06's gap, without excitons, local fields, phonons or spin–orbit coupling", "program": "dft", "known_error": "In our tests on 54 crystals with direct gaps over 1.2 eV, it missed the refractive index measured below the gap by 3% on average, while Abbe numbers were about a quarter too high, and absorption near the edge was often only half the measured."}, "notes": ["The onsets share the error of HSE06's gap. In our tests on 19 crystals other than halides to which it gave over 6 eV, HSE06 missed the measured gap, mostly an edge of absorption, by 0.65 eV on average, and was usually too narrow.", "The remaining notes are on the crystal's structure and ground state.", "The gap in r²SCAN is typically 20 to 30% too narrow, by our tests."], "values": {"refractive_index_at_long_wavelengths": 1.53, "electronic_permittivity": 2.33, "refractive_index_at_589_nm": 1.54, "refractive_index_at_589_nm_by_polarisation": {"along b": 1.51, "perpendicular to the ab plane": 1.52, "along a": 1.57}, "birefringence_at_long_wavelengths": 0.056, "birefringence_at_589_nm": 0.058, "abbe_number": 84, "onset_of_direct_absorption_at_1_per_μm_eV": 8.4, "onset_above_band_gap_eV": 0.65, "onset_of_direct_absorption_at_10_per_μm_eV": 9.55, "direct_absorption_at_589_nm_per_μm": 0, "efficiency_of_an_ideal_solar_cell_0.5_μm_thick_by_direct_absorption_percent": 0.0}, "structure": {"cell": {"a": 10.274, "b": 10.514, "c": 4.658, "beta": 109.93}, "sites": [["Li", "4e", 0, 0.198, 0.25], ["H", "4e", 0, 0.6795, 0.25], ["P", "8f", 0.195, 0.4126, 0.6493], ["O", "8f", 0.0809, 0.3162, 0.617], ["O", "8f", 0.1608, 0.1284, 0.2114], ["O", "8f", 0.1601, 0.4636, 0.3079]], "relaxed_in": "r²SCAN", "starting_structure": "a calculated one from the Alexandria database"}, "ground_state": {"method": "r²SCAN", "program": "dft", "energy_above_hull_meV_per_atom": 18, "magnetic_order": "none"}, "notes_on_the_results": {"notes": ["Every transition is moved up by 1.18 eV, which makes the least direct gap 7.81 eV, as in HSE06. The band gap in HSE06 is 7.76 eV, and without phonons nothing is absorbed between the two.", "The transition across r²SCAN's least direct gap, at Γ, is forbidden or nearly so: its Kane energy 2|p|²/m is under 0.01 eV. The first transition at that point whose mean Kane energy is 1 eV or more lies 1.42 eV higher.", "Direct absorption that is under 1 per μm, but can still matter in a thick piece, begins at the least direct gap of 7.81 eV.", "Some polarisation reaches 1 per μm at 8.20 eV, and at 8.65 eV all of them do, a spread of 0.45 eV. The first polarisation lies at 16° from a and the last at 49° from a, 65° apart.", "Up to 15 eV, the mean ε₂, smoothed by 0.1 eV, has a peak of 3.2 at 11.4 eV."]}, "run_times": {"this_property": ["HSE06 single point with band energies (20 atoms, 24 k-points, bands at 2 k-points): 40 s on 16 vCPUs (AMD EPYC 7R43).", "r²SCAN single point with independent-particle optics (20 atoms, 81 k-points, 112 bands, k·p interpolation between the k-points): 43 s on 4 vCPUs (AMD EPYC).", "r²SCAN single point with independent-particle optics (20 atoms, 81 k-points, 1 k-point for the optics, 42 empty bands): 24 s on 4 vCPUs (Intel Xeon).", "Together these used 15 vCPU-minutes."]}}